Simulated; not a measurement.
{"series": "Core levels of the products of the adsorption of HCOOH on NHx-ended nitrides", "what_changes": "the nitride", "about": "These values are gathered from the members' own records, and the series may have further members that aren't given here. A pair of members is compared in the methods that have both. The methods disagree on it if two put it in opposite orders, each by more than any stated margin, and it's otherwise too close to tell if one is within that margin. Signs are counted likewise. A percentage is null where the mean size is within the margin. Agreement between methods doesn't show that they're right.", "quantities": [{"quantity": "O 1s binding energy from the clean face's vacuum level, in eV", "methods_and_checks": ["Plane-wave PAW DFT in VASP 6.6.1, as the difference of total energies with and without a core hole, corrected on a surface for the hole's periodic images. Each functional takes the same structure, which r²SCAN+rVV10 in our DFT code relaxed, mostly from a learned potential's proposal. Each element's binding energies are tied to one measured line, so the functionals' agreement on their size shows little, and it's their changes between members that test them. The runs have a frozen core, and on our test molecules r²SCAN's 2p shifts of Al, Si, P and S were on average 6 to 7% larger than all-electron PySCF's, by up to 0.6 eV, and some metals' were off by as large a share or more. A small shift whose initial- and final-state parts nearly cancel can be off by a larger one. A member with unlike atoms of an element gives the sort that its note names. Unless the quantity names an element, that atom can be of another element from one member to the next, as the one that binds comes first. Outside metals each face has its own zero, its vacuum level, so a change of binding energy between faces includes that of their potentials, and spectra wouldn't show it as it stands. Members can differ in their site and coverage, and their own records have the known errors."], "members": [{"member": "AlN(0001), with NH₂ on three in four of the top Al atoms and NH₃ on the rest", "note": "1s of O in CHO2 (which has no bond to the surface), bonded to C; its own record has a doubt; its sort is unchecked against measurements", "r²SCAN": 534.77, "HSE06": 534.69, "PBEsol": 534.9}, {"member": "GaN(0001), with NH₂ on three in four of the top Ga atoms and NH₃ on the rest", "note": "1s of O in CHO2 (which has no bond to the surface), bonded to C; its own record has a doubt; its sort is unchecked against measurements", "r²SCAN": 534.8, "HSE06": 534.74, "PBEsol": 534.93}], "agreement": {"margin": 0.1, "all methods": {"on_each_member's_sign": {"agree": 2, "disagree": 0}, "on_each_pair's_order": {"agree": 0, "disagree": 0, "too_close_to_tell": 1}}, "HSE06 against r²SCAN": {"on_each_member's_sign": {"agree": 2, "disagree": 0}, "on_each_pair's_order": {"agree": 0, "disagree": 0, "too_close_to_tell": 1}, "mean_difference": -0.07, "mean_absolute_difference_as_percent_of_the_mean_size": 0.0, "mean_absolute_difference_in_changes_between_members_as_percent_of_their_mean_size": null}, "PBEsol against r²SCAN": {"on_each_member's_sign": {"agree": 2, "disagree": 0}, "on_each_pair's_order": {"agree": 0, "disagree": 0, "too_close_to_tell": 1}, "mean_difference": 0.13, "mean_absolute_difference_as_percent_of_the_mean_size": 0.0, "mean_absolute_difference_in_changes_between_members_as_percent_of_their_mean_size": null}}}, {"quantity": "shift from free HCOOH's O bonded to C, in eV", "methods_and_checks": ["Plane-wave PAW DFT in VASP 6.6.1, as the difference of total energies with and without a core hole, corrected on a surface for the hole's periodic images. Each functional takes the same structure, which r²SCAN+rVV10 in our DFT code relaxed, mostly from a learned potential's proposal. Each element's binding energies are tied to one measured line, so the functionals' agreement on their size shows little, and it's their changes between members that test them. The runs have a frozen core, and on our test molecules r²SCAN's 2p shifts of Al, Si, P and S were on average 6 to 7% larger than all-electron PySCF's, by up to 0.6 eV, and some metals' were off by as large a share or more. A small shift whose initial- and final-state parts nearly cancel can be off by a larger one. A member with unlike atoms of an element gives the sort that its note names. Unless the quantity names an element, that atom can be of another element from one member to the next, as the one that binds comes first. Outside metals each face has its own zero, its vacuum level, so a change of binding energy between faces includes that of their potentials, and spectra wouldn't show it as it stands. Members can differ in their site and coverage, and their own records have the known errors."], "members": [{"member": "AlN(0001), with NH₂ on three in four of the top Al atoms and NH₃ on the rest", "note": "1s of O in CHO2 (which has no bond to the surface), bonded to C; counted from free HCOOH's O bonded to C; its own record has a doubt; its sort is unchecked against measurements", "r²SCAN": -4.11, "HSE06": -4.18, "PBEsol": -4.06}, {"member": "GaN(0001), with NH₂ on three in four of the top Ga atoms and NH₃ on the rest", "note": "1s of O in CHO2 (which has no bond to the surface), bonded to C; counted from free HCOOH's O bonded to C; its own record has a doubt; its sort is unchecked against measurements", "r²SCAN": -4.08, "HSE06": -4.13, "PBEsol": -4.03}], "agreement": {"margin": 0.1, "all methods": {"on_each_member's_sign": {"agree": 2, "disagree": 0}, "on_each_pair's_order": {"agree": 0, "disagree": 0, "too_close_to_tell": 1}}, "HSE06 against r²SCAN": {"on_each_member's_sign": {"agree": 2, "disagree": 0}, "on_each_pair's_order": {"agree": 0, "disagree": 0, "too_close_to_tell": 1}, "mean_difference": -0.06, "mean_absolute_difference_as_percent_of_the_mean_size": 1.5, "mean_absolute_difference_in_changes_between_members_as_percent_of_their_mean_size": null}, "PBEsol against r²SCAN": {"on_each_member's_sign": {"agree": 2, "disagree": 0}, "on_each_pair's_order": {"agree": 0, "disagree": 0, "too_close_to_tell": 1}, "mean_difference": 0.05, "mean_absolute_difference_as_percent_of_the_mean_size": 1.2, "mean_absolute_difference_in_changes_between_members_as_percent_of_their_mean_size": null}}}, {"quantity": "C 1s binding energy from the clean face's vacuum level, in eV", "methods_and_checks": ["Plane-wave PAW DFT in VASP 6.6.1, as the difference of total energies with and without a core hole, corrected on a surface for the hole's periodic images. Each functional takes the same structure, which r²SCAN+rVV10 in our DFT code relaxed, mostly from a learned potential's proposal. Each element's binding energies are tied to one measured line, so the functionals' agreement on their size shows little, and it's their changes between members that test them. The runs have a frozen core, and on our test molecules r²SCAN's 2p shifts of Al, Si, P and S were on average 6 to 7% larger than all-electron PySCF's, by up to 0.6 eV, and some metals' were off by as large a share or more. A small shift whose initial- and final-state parts nearly cancel can be off by a larger one. A member with unlike atoms of an element gives the sort that its note names. Unless the quantity names an element, that atom can be of another element from one member to the next, as the one that binds comes first. Outside metals each face has its own zero, its vacuum level, so a change of binding energy between faces includes that of their potentials, and spectra wouldn't show it as it stands. Members can differ in their site and coverage, and their own records have the known errors."], "members": [{"member": "AlN(0001), with NH₂ on three in four of the top Al atoms and NH₃ on the rest", "note": "1s of C in CHO2 (which has no bond to the surface), bonded to H and 2 O; its own record has a doubt; its sort is unchecked against measurements", "r²SCAN": 291.65, "HSE06": 291.83, "PBEsol": 291.54}, {"member": "GaN(0001), with NH₂ on three in four of the top Ga atoms and NH₃ on the rest", "note": "1s of C in CHO2 (which has no bond to the surface), bonded to H and 2 O; its own record has a doubt; its sort is unchecked against measurements. Its energy was slow to settle, probably as electrons drifted into a level that the hole pulls down, so every functional's value may include some or all of that transfer.", "r²SCAN": 291.65, "HSE06": 291.85, "PBEsol": 291.54}], "agreement": {"margin": 0.1, "all methods": {"on_each_member's_sign": {"agree": 2, "disagree": 0}, "on_each_pair's_order": {"agree": 0, "disagree": 0, "too_close_to_tell": 1}}, "HSE06 against r²SCAN": {"on_each_member's_sign": {"agree": 2, "disagree": 0}, "on_each_pair's_order": {"agree": 0, "disagree": 0, "too_close_to_tell": 1}, "mean_difference": 0.19, "mean_absolute_difference_as_percent_of_the_mean_size": 0.1, "mean_absolute_difference_in_changes_between_members_as_percent_of_their_mean_size": null}, "PBEsol against r²SCAN": {"on_each_member's_sign": {"agree": 2, "disagree": 0}, "on_each_pair's_order": {"agree": 0, "disagree": 0, "too_close_to_tell": 1}, "mean_difference": -0.11, "mean_absolute_difference_as_percent_of_the_mean_size": 0.0, "mean_absolute_difference_in_changes_between_members_as_percent_of_their_mean_size": null}}}, {"quantity": "shift from free HCOOH's C bonded to H and 2 O, in eV", "methods_and_checks": ["Plane-wave PAW DFT in VASP 6.6.1, as the difference of total energies with and without a core hole, corrected on a surface for the hole's periodic images. Each functional takes the same structure, which r²SCAN+rVV10 in our DFT code relaxed, mostly from a learned potential's proposal. Each element's binding energies are tied to one measured line, so the functionals' agreement on their size shows little, and it's their changes between members that test them. The runs have a frozen core, and on our test molecules r²SCAN's 2p shifts of Al, Si, P and S were on average 6 to 7% larger than all-electron PySCF's, by up to 0.6 eV, and some metals' were off by as large a share or more. A small shift whose initial- and final-state parts nearly cancel can be off by a larger one. A member with unlike atoms of an element gives the sort that its note names. Unless the quantity names an element, that atom can be of another element from one member to the next, as the one that binds comes first. Outside metals each face has its own zero, its vacuum level, so a change of binding energy between faces includes that of their potentials, and spectra wouldn't show it as it stands. Members can differ in their site and coverage, and their own records have the known errors."], "members": [{"member": "AlN(0001), with NH₂ on three in four of the top Al atoms and NH₃ on the rest", "note": "1s of C in CHO2 (which has no bond to the surface), bonded to H and 2 O; counted from free HCOOH's C bonded to H and 2 O; its own record has a doubt; its sort is unchecked against measurements", "r²SCAN": -4.08, "HSE06": -4.09, "PBEsol": -4.04}, {"member": "GaN(0001), with NH₂ on three in four of the top Ga atoms and NH₃ on the rest", "note": "1s of C in CHO2 (which has no bond to the surface), bonded to H and 2 O; counted from free HCOOH's C bonded to H and 2 O; its own record has a doubt; its sort is unchecked against measurements. Its energy was slow to settle, probably as electrons drifted into a level that the hole pulls down, so every functional's value may include some or all of that transfer.", "r²SCAN": -4.08, "HSE06": -4.07, "PBEsol": -4.05}], "agreement": {"margin": 0.1, "all methods": {"on_each_member's_sign": {"agree": 2, "disagree": 0}, "on_each_pair's_order": {"agree": 0, "disagree": 0, "too_close_to_tell": 1}}, "HSE06 against r²SCAN": {"on_each_member's_sign": {"agree": 2, "disagree": 0}, "on_each_pair's_order": {"agree": 0, "disagree": 0, "too_close_to_tell": 1}, "mean_difference": 0.0, "mean_absolute_difference_as_percent_of_the_mean_size": 0.2, "mean_absolute_difference_in_changes_between_members_as_percent_of_their_mean_size": null}, "PBEsol against r²SCAN": {"on_each_member's_sign": {"agree": 2, "disagree": 0}, "on_each_pair's_order": {"agree": 0, "disagree": 0, "too_close_to_tell": 1}, "mean_difference": 0.035, "mean_absolute_difference_as_percent_of_the_mean_size": 0.9, "mean_absolute_difference_in_changes_between_members_as_percent_of_their_mean_size": null}}}, {"quantity": "shift from the substrate's own line, of a surface atom that the species has changed, in eV", "methods_and_checks": ["Plane-wave PAW DFT in VASP 6.6.1, as the difference of total energies with and without a core hole, corrected on a surface for the hole's periodic images. Each functional takes the same structure, which r²SCAN+rVV10 in our DFT code relaxed, mostly from a learned potential's proposal. Each element's binding energies are tied to one measured line, so the functionals' agreement on their size shows little, and it's their changes between members that test them. The runs have a frozen core, and on our test molecules r²SCAN's 2p shifts of Al, Si, P and S were on average 6 to 7% larger than all-electron PySCF's, by up to 0.6 eV, and some metals' were off by as large a share or more. A small shift whose initial- and final-state parts nearly cancel can be off by a larger one. A member with unlike atoms of an element gives the sort that its note names. Unless the quantity names an element, that atom can be of another element from one member to the next, as the one that binds comes first. Outside metals each face has its own zero, its vacuum level, so a change of binding energy between faces includes that of their potentials, and spectra wouldn't show it as it stands. Members can differ in their site and coverage, and their own records have the known errors."], "members": [{"member": "AlN(0001), with NH₂ on three in four of the top Al atoms and NH₃ on the rest", "note": "1s of surface N bonded to 3 H and Al; its own record has a doubt; its sort is unchecked against measurements. Its polar slab has a field that, by a PBEsol test of one ending, lowers the top's lines against the substrate's own by roughly 0.55 eV, which can be most of a shift.", "r²SCAN": 2.37, "HSE06": 2.34, "PBEsol": 2.13}, {"member": "GaN(0001), with NH₂ on three in four of the top Ga atoms and NH₃ on the rest", "note": "1s of surface N bonded to 3 H and Ga; its own record has a doubt; its sort is unchecked against measurements. Its polar slab has a field that, by a PBEsol test of one ending, lowers the top's lines against the substrate's own by roughly 0.2 eV, which can be most of a shift.", "r²SCAN": 2.27, "HSE06": 2.23, "PBEsol": 1.97}], "agreement": {"margin": 0.1, "all methods": {"on_each_member's_sign": {"agree": 2, "disagree": 0}, "on_each_pair's_order": {"agree": 0, "disagree": 0, "too_close_to_tell": 1}}, "HSE06 against r²SCAN": {"on_each_member's_sign": {"agree": 2, "disagree": 0}, "on_each_pair's_order": {"agree": 0, "disagree": 0, "too_close_to_tell": 1}, "mean_difference": -0.035, "mean_absolute_difference_as_percent_of_the_mean_size": 1.5, "mean_absolute_difference_in_changes_between_members_as_percent_of_their_mean_size": 10.0}, "PBEsol against r²SCAN": {"on_each_member's_sign": {"agree": 2, "disagree": 0}, "on_each_pair's_order": {"agree": 0, "disagree": 0, "too_close_to_tell": 1}, "mean_difference": -0.27, "mean_absolute_difference_as_percent_of_the_mean_size": 11.6, "mean_absolute_difference_in_changes_between_members_as_percent_of_their_mean_size": 60.0}}}]}